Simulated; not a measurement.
{"formula": "SmF3", "space_group": "Pnma", "property": "elastic stiffness", "method": {"name": "r²SCAN, from the stresses under strains of about 1% with the atoms relaxed, at 0 K", "program": "our DFT code", "known_error": "In our tests of r²SCAN on semiconductors and insulators without moments, the bulk modulus was typically 6% from the measured one (167 crystals), and the shear modulus 4%, mostly too high (57)."}, "notes": ["The constants are the independent ones, in Voigt's notation, with x along a and y in the plane of a and b.", "The first three moduli are a polycrystal's, as Hill's means of Reuss's and Voigt's bounds, and they give the sound speeds and the Debye temperature. The hydrostatic bulk modulus is a single crystal's, in the limit of zero pressure. The minimum conductivity is Cahill's estimate of what vibrations alone would carry in the same solid fully disordered, at high temperature, and isn't the crystal's.", "An elastically stable crystal can still have unstable vibrations.", "With 4f held in the core, any softening from those electrons' order or their response to a strain is left out. In our tests on 19 such crystals of trivalent lanthanides, eight of them elements, the bulk modulus was typically 4% from the measured one.", "The remaining notes are on the crystal's structure and ground state.", "Sm is calculated as trivalent, with its 4f electrons held in the core, so their moment and levels are left out. Its PAW file is pslibrary's, regenerated with an added f projector that was set by agreement with VASP.", "Sm's empty 4f level may really lie below the conduction band, and narrow the gap.", "The gap in r²SCAN is usually too narrow, unless a real 4f level lies inside it."], "structure": {"cell": {"a": 6.637, "b": 7.023, "c": 4.385}, "sites": [["Sm", "4c", 0.1318, 0.25, 0.0657], ["F", "4c", 0.4811, 0.25, 0.9241], ["F", "8d", 0.1652, 0.5647, 0.8922]], "relaxed_in": "r²SCAN", "starting_structure": "a measured one from the Crystallography Open Database"}, "values": {"bulk_modulus_GPa": 127, "shear_modulus_GPa": 56.5, "young_modulus_GPa": 148, "poisson_ratio": 0.31, "elastically_stable": true, "elastic_constants_GPa": {"C11": 212, "C12": 95.1, "C13": 108, "C22": 243, "C23": 67.7, "C33": 166, "C44": 52.5, "C55": 64.5, "C66": 55.7}, "density_g_per_cm3": 6.74, "hydrostatic_bulk_modulus_GPa": 125, "bulk_modulus_bounds_GPa": [125, 129], "shear_modulus_bounds_GPa": [55.0, 58.0], "universal_anisotropy_index": 0.3, "bulk_over_shear_modulus": 2.25, "young_moduli_along_x_y_z_GPa": [130, 197, 110], "linear_compressibilities_along_x_y_z_per_TPa": [1.62, 2.37, 4.0], "longitudinal_sound_speed_km_per_s": 5.48, "transverse_sound_speed_km_per_s": 2.9, "mean_sound_speed_km_per_s": 3.24, "debye_temperature_K": 412, "minimum_lattice_thermal_conductivity_W_per_m_K": 1.1}, "measured": ["Measured: density 6.64 g/cm³ (YF3 type, phase obtained by shock compression).", "Measured: density 6.643 g/cm³ (orthorhombic YF3 type, X-ray density, X-ray diffraction)."], "ground_state": {"method": "r²SCAN", "program": "our DFT code", "energy_above_hull_meV_per_atom": 0, "magnetic_order_without_4f_moments": "none"}, "run_times": {"this_property": ["Our DFT code, r²SCAN relaxation in a fixed cell for the elastic constants, 7 runs (16 atoms, 90 k-points): from 5 s (1 step) to 15 s (4 steps) on 16 vCPUs (AMD EPYC), summing to 79 s."]}}